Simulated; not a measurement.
{"formula": "Rb3Cd2PdF9", "space_group": "P-3m1", "property": "magnetic ordering temperature, exchange couplings and magnons", "method": {"name": "r²SCAN fit to collinear orders' energies, with a classical Monte Carlo", "program": "The DFT code and UppASD 6.0.2", "known_error": "On insulators in our tests, it came within a quarter of the measured ordering temperature for 8 of 17, and was mostly too high."}, "notes": ["These values belong to the calculated collinear order, which may well not be the real one, and another order would have others.", "The couplings are from the energies of collinear orders, with the relaxed crystal held. 6 runs were made, in cells of up to 30 atoms. The k-meshes have 18 to 36 points.", "The model leaves out anisotropy, which can hold a collinear order against a small gain.", "The Curie–Weiss temperature is much rougher than an ordering temperature, and can have the wrong sign where couplings compete.", "A coupling's neighbours are the number of such pairs that an atom of its first site has, on average.", "With the same couplings, quantum spins S would have mean-field and Curie–Weiss temperatures (S + 1)/S times as large as these classical ones.", "The remaining notes are on the crystal's structure and ground state.", "r²SCAN can choose the wrong magnetic order, or give one to a crystal that really has none."], "caution": "Some of these results are doubtful; see the notes after them.", "structure": {"cell": {"a": 6.198, "c": 7.596}, "sites": [["Rb", "1a", 0, 0, 0], ["Rb", "2d", "1/3", "2/3", 0.3375], ["Cd", "2d", "1/3", "2/3", 0.8315], ["Pd", "1b", 0, 0, 0.5], ["F", "3e", 0.5, 0, 0], ["F", "6i", 0.1653, 0.8347, 0.664]], "relaxed_in": "r²SCAN", "starting_structure": "a calculated one from the Alexandria database"}, "values": {"neel_temperature_K": null, "mean_field_temperature_K": null, "curie_weiss_temperature_K": -67, "model_keeps_the_order": false, "magnon_bandwidth_meV": null, "mean_spins_with_what_they_induce_μB": {"Pd": 2.0}, "chief_couplings": [{"pair": "Pd–Pd", "distance_Å": 6.2, "neighbours": 6, "spins": "67% opposed", "J_meV": -2.87}]}, "ground_state": {"method": "r²SCAN", "program": "dft", "energy_above_hull_meV_per_atom": 13, "magnetic_order": "antiferromagnetic"}, "notes_on_the_results": {"notes": ["They are fitted to E = −Σ J e·e over pairs of unit vectors, so a positive J favours parallel spins. There are 2 couplings, out to 7.6 Å, which take in those of longer bonds. Of the couplings, 1 is too small to tell from none, and taken as none. The fit misses the energies by 0.25 meV per spin, where those energies span 12 meV per spin. So large a misfit could hide weak couplings that matter, so the results are rough.", "All of one atom's couplings add up to: Pd +5.74 meV. In such a sum each counts as positive where it favours this order. In the model, parallel spins lie 11 meV per spin above this order, with the structure held.", "Cooled in UppASD, the model ends in a spiral or canted state, 1.4 meV per spin below this order. That gain is 33.3% of the cooled state's energy. In that state the Pd–Pd pairs at 6.20 Å that are parallel in this order have a mean cosine of −0.50, and the Pd–Pd pairs at 6.20 Å that are opposed in this order have a mean cosine of −0.50.", "In a classical Monte Carlo (UppASD) the cooled state orders at 10 K, against 33 K in mean field. Since that state isn't the collinear order that was calculated, neither of its temperatures is given as a value. In one direction its order has next to no stiffness, since its layers or chains are hardly coupled or since couplings cancel, and a lone layer or chain of such spins never quite orders. So the Monte Carlo's figure is only an estimate: the temperature at which the order spreads across the finite sample that was simulated, or across one of its layers. Whether and where the real crystal orders would depend on its anisotropy and on quantum fluctuations, which are left out.", "The remaining notes are on the crystal's structure and ground state.", "A non-collinear magnetic order, of which none was calculated, is likely to be lower.", "Without a U, the gap in r²SCAN of a compound with moments on an open d shell can be several times too narrow."]}, "run_times": {"this_property": ["r²SCAN single point, 6 runs (30 atoms, spin-polarised): from 10 s (18 k-points) to 22 s (24 k-points) on 16 vCPUs, summing to 87 s.", "UppASD, classical Heisenberg Monte Carlo temperature scan with the model's ground state (2 spins and 6 couplings per cell, supercells of some thousands of spins): 49 s on 16 vCPUs (AMD EPYC).", "Together these used 36 vCPU-minutes."]}}